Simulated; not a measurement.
{"formula": "LaCu2Al", "space_group": "P6_3/mmc", "property": "electric field gradients and quadrupole couplings", "method": {"name": "r²SCAN", "program": "dft", "known_error": "In our tests on 74 crystals, 83 quadrupole couplings of various elements lay typically 10% from the measured ones, and within 25% four times in five, though small ones can be far off."}, "notes": ["The gradients are for atoms at rest. Vzz is the tensor's principal value of largest size. A coupling is the size of eQVzz/h, for the isotope's tabulated quadrupole moment Q (Stone, IAEA, INDC(NDS)-0833, 2021)."], "caution": "Some of these results are doubtful; see the notes after them.", "structure": {"cell": {"a": 4.256, "c": 10.134}, "sites": [["La", "2c", "1/3", "2/3", 0.25], ["Cu", "4f", "1/3", "2/3", 0.544], ["Al", "2a", 0, 0, 0]], "relaxed_in": "r²SCAN", "starting_structure": "a calculated one from the Alexandria database"}, "values": {"sites": {"La": {"Vzz_1e21_V_per_m2": -10.3, "asymmetry": 0.0, "isotope": "139La", "quadrupole_coupling_size_MHz": 51.5, "highest_NQR_line_MHz": 11.0}, "Cu": {"Vzz_1e21_V_per_m2": 6.7, "asymmetry": 0.0, "Vzz_axis": "along c", "isotope": "63Cu", "quadrupole_coupling_size_MHz": 35.7, "highest_NQR_line_MHz": 17.8}, "Al": {"Vzz_1e21_V_per_m2": 1.88, "asymmetry": 0.0, "isotope": "27Al", "quadrupole_coupling_size_MHz": 6.68, "highest_NQR_line_MHz": 2.0}}}, "ground_state": {"method": "r²SCAN", "program": "dft", "energy_above_hull_meV_per_atom": 8, "magnetic_order": "none"}, "notes_on_the_results": {"notes": ["By Löwdin's projections, Cu's d orbitals hold 9.72 electrons, and dxy + dx²−y² − (dxz + dyz)/2 − dz² is −0.02, with z along the axis of Vzz. These counts move charge from anions to cations, so they compare only between sites with like neighbours, and to about 0.03 electron. A positive imbalance makes Vzz more positive, but uneven p orbitals, which aren't counted, often outweigh it.", "At La and Al, a coarser mesh of k-points may change the gradient by up to a quarter, or by 0.04 × 10²¹ V/m² where it is small."]}, "run_times": {"this_property": ["r²SCAN single point with electric field gradients (8 atoms, 2,888 k-points): 13 s on 16 vCPUs (Intel Xeon).", "r²SCAN single point with electric field gradients (8 atoms, 1,575 k-points): 23 s on 4 vCPUs (AMD EPYC).", "r²SCAN single point (8 atoms, 720 k-points): 17 s on 4 vCPUs (Intel Xeon).", "Together these used 6.1 vCPU-minutes."]}}